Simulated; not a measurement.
{"formula": "LiAlPo2", "space_group": "I-42d", "property": "refractive index and optical absorption", "method": {"name": "r²SCAN+rVV10 by independent particles, moved to HSE06's gap, without excitons, local fields, phonons or spin–orbit coupling", "program": "dft", "known_error": "In our tests on 54 crystals with direct gaps over 1.2 eV, it missed the refractive index measured below the gap by 3% on average, while Abbe numbers were about a quarter too high, and absorption near the edge was often only half the measured."}, "notes": ["If p, d or f levels of Po form a band edge, spin–orbit coupling mixes them, which can shrink the spread between polarisations.", "The onsets share the error of HSE06's gap. We have no test against measurement on compounds of Po or At, and in our tests on 56 of Tl, Pb or Bi, HSE06 without spin–orbit coupling missed the measured gap by 0.5 eV on average, and was usually too wide.", "The remaining notes are on the crystal's structure and ground state.", "Nearly all the compounds of Po from which the hull is built are copies of like elements' compounds, so a missing competing phase is likelier than usual.", "Without spin–orbit coupling, the gap in r²SCAN+rVV10 of a compound of Pb, Bi or Po can be far wider than the real one, as it is in PbTe and Bi₂Te₃.", "With spin–orbit coupling a gap in r²SCAN+rVV10 is usually too narrow, so it needn't be nearer the real one than the gap without."], "caution": "Some of these results are doubtful; see the notes after them.", "values": {"refractive_index_at_long_wavelengths": 2.66, "electronic_permittivity": 7.08, "refractive_index_at_589_nm": 3.05, "refractive_index_at_589_nm_by_polarisation": {"across c": 3.0, "along c": 3.14}, "birefringence_at_long_wavelengths": 0.026, "birefringence_at_589_nm": 0.131, "abbe_number": null, "onset_of_direct_absorption_at_1_per_μm_eV": 2.22, "onset_above_band_gap_eV": 0.18, "onset_of_direct_absorption_at_10_per_μm_eV": 2.89, "direct_absorption_at_589_nm_per_μm": 0.51, "efficiency_of_an_ideal_solar_cell_0.5_μm_thick_by_direct_absorption_percent": 17.9}, "structure": {"cell": {"a": 6.551, "c": 12.133}, "sites": [["Li", "4a", 0, 0, 0], ["Al", "4b", 0, 0, 0.5], ["Po", "8d", 0.2629, 0.25, 0.125]], "relaxed_in": "r²SCAN+rVV10", "starting_structure": "a guess, made by putting other elements into another crystal's structure, with its cell estimated from like compounds, by learned potentials and a fit to DFT's volumes"}, "ground_state": {"method": "r²SCAN+rVV10", "program": "dft", "energy_above_hull_meV_per_atom": 0, "magnetic_order": "none"}, "notes_on_the_results": {"notes": ["Every transition is moved up by 0.23 eV, which makes the least direct gap 2.05 eV, as in HSE06. That is also its band gap.", "The transition across r²SCAN+rVV10's least direct gap, at Γ, is allowed: its Kane energy 2|p|²/m is 4.21 eV, as a mean over polarisations (0.00 across c and 13 along c).", "Some polarisation reaches 1 per μm at 2.08 eV, and at 2.27 eV all of them do, a spread of 0.19 eV. By axis, it is first reached at 2.27 eV across c and 2.08 eV along c.", "Up to 9 eV, the mean ε₂, smoothed by 0.1 eV, has a peak of 14 at 4.7 eV.", "Light of 589 nm lies above the direct gap, so the index there is the real part of a complex one, which we haven't tested and which can change fast with the wavelength. The mean index rises by 0.3510 from 656 to 486 nm, for an Abbe number of 5.8, which doesn't count, since the crystal absorbs at or near those wavelengths.", "Sunlight (AM1.5G) offers 13.6 mA/cm² above the band gap of 2.05 eV, of which a film 500 nm thick on a mirror, with no reflection at its front, absorbs 11.2. With only the radiative loss of a perfect absorber with that gap, a film's efficiency would be 17.9%.", "Spin–orbit coupling, which is left out, narrows the least direct gap by 0.82 eV, and may move the onsets by as much. The absorption at 589 nm could then be much stronger. A solar cell's efficiency could be far from this one."]}, "run_times": {"this_property": ["HSE06 single point with band energies (8 atoms, 32 k-points, bands at 2 k-points): 29 s on 16 vCPUs (Intel Xeon).", "r²SCAN+rVV10 single point with independent-particle optics, 2 runs (8 atoms, 75 k-points): 29 s (1 k-point for the optics, 17 empty bands) and 1.7 min (46 empty bands, k·p interpolation between the k-points) on 4 vCPUs (Intel Xeon).", "Together these used 17 vCPU-minutes."]}}